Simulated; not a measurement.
{"formula": "V4OF11", "space_group": "P1", "property": "band gap", "method": {"name": "HSE06, without phonons or spin–orbit coupling", "program": "dft", "known_error": "In our tests on seven magnetic oxides of Ti or V, HSE06's gap was 0.9 to 2.2 eV wider than the measured one."}, "notes": ["Whether the gap is direct is left open, since the calculated cell is nearly 2 copies of a smaller one, whose bands it folds together.", "Excitations within a partly filled d shell can absorb light far below this gap.", "The remaining notes are on the crystal's structure and ground state.", "r²SCAN+U can choose the wrong magnetic order, or give one to a crystal that really has none."], "structure": {"cell": {"a": 5.091, "b": 5.315, "c": 8.866, "alpha": 73.92, "beta": 90.13, "gamma": 61.97}, "sites": [["V", "1a", 0, 0, 0], ["V", "1a", 0.2309, 0.4731, 0.7569], ["V", "1a", 0.4855, 0.9817, 0.499], ["V", "1a", 0.739, 0.4852, 0.2492], ["O", "1a", 0.1377, 0.2233, 0.9256], ["F", "1a", 0.1796, 0.2208, 0.3182], ["F", "1a", 0.2154, 0.7208, 0.8818], ["F", "1a", 0.2434, 0.2377, 0.6271], ["F", "1a", 0.2955, 0.7344, 0.1842], ["F", "1a", 0.3201, 0.724, 0.5735], ["F", "1a", 0.6537, 0.2205, 0.8275], ["F", "1a", 0.6703, 0.2296, 0.4288], ["F", "1a", 0.7368, 0.7207, 0.376], ["F", "1a", 0.7437, 0.2311, 0.128], ["F", "1a", 0.8066, 0.7365, 0.0716], ["F", "1a", 0.8075, 0.7402, 0.6792]], "relaxed_in": "r²SCAN+U (U = 1 eV on V)", "starting_structure": "a calculated one from the Materials Project"}, "values": {"band_gap_eV": 2.92, "gap_type": null, "least_direct_gap_eV": null, "sizes_of_the_largest_moments_within_atomic_spheres_μB": {"V": 1.53, "O": 0.17}}, "ground_state": {"method": "r²SCAN+U", "program": "dft", "energy_above_hull_meV_per_atom": 0, "band_gap_eV": 1.37, "magnetic_order": "ferromagnetic"}, "run_times": {"this_property": ["HSE06 single point with band energies (16 atoms, 32 k-points, bands at 3 k-points, spin-polarised): 95 s on 16 vCPUs (AMD EPYC)."]}}